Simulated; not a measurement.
{"formula": "Na2In2TeS6", "space_group": "C2/m", "property": "effective masses", "method": {"name": "r²SCAN without spin–orbit coupling or phonons, as the bare bands' conductivity masses, averaged over each edge's carriers at 300 K", "program": "The DFT code and BoltzTraP2 26.3.1", "known_error": "In our tests against HSE06 with spin–orbit coupling, r²SCAN's mean masses were 8% off for the electrons of 12 semiconductors and 13% off for the holes of nine, which were mostly too light."}, "notes": ["A carrier's mass is the harmonic mean over directions.", "The distance to the next band is the least at one k-point, among the states within 0.1 eV of the edge.", "Spin–orbit coupling on its heavy atoms can change the masses markedly.", "Coordinates of k are in the reciprocal axes of the conventional cell.", "The remaining notes are on the crystal's structure and ground state.", "The gap in r²SCAN is typically 20 to 30% too narrow, by our tests."], "structure": {"cell": {"a": 6.607, "b": 11.413, "c": 7.135, "beta": 107.73}, "sites": [["Na", "4g", 0, 0.164, 0], ["In", "4h", 0, 0.3322, 0.5], ["Te", "2c", 0, 0, 0.5], ["S", "4i", 0.2659, 0, 0.2826], ["S", "8j", 0.2368, 0.1694, 0.7194]], "relaxed_in": "r²SCAN", "starting_structure": "a calculated one from the Alexandria database"}, "values": {"electron_mass_mₑ": 0.67, "electron_masses_by_direction_mₑ": {"at 8° from a": 0.41, "along b": 0.82, "at 8° from the normal to the ab plane": 1.3}, "electron_density_of_states_mass_mₑ": 1.3, "effective_density_of_conduction_states_at_300_K_per_cm3": 3.5e+19, "conduction_bottom_at": "near k = (0.6, 0, −0.57)", "distance_to_the_next_conduction_band_eV": 0.22, "hole_mass_mₑ": 1.3, "hole_masses_by_direction_mₑ": {"at 2° from the normal to the bc plane": 0.82, "along b": 1.6, "at 2° from c": 2.5}, "hole_density_of_states_mass_mₑ": 3.7, "effective_density_of_valence_states_at_300_K_per_cm3": 1.8e+20, "valence_top_at": "near k = (0.25, 0.08, 0.19)", "distance_to_the_next_valence_band_eV": 0.56}, "ground_state": {"method": "r²SCAN", "program": "dft", "energy_above_hull_meV_per_atom": 32, "magnetic_order": "none"}, "run_times": {"this_property": ["r²SCAN single point with band energies, 2 runs (11 atoms, 32 k-points): 6 s (bands at 2 k-points) and 11 s (bands at 63 k-points) on 4 vCPUs (AMD EPYC).", "r²SCAN single point with band energies, 5 runs (11 atoms, 32 k-points): from 6 s (bands at 140 k-points) to 14 s (bands at 320 k-points) on 16 vCPUs, summing to 45 s.", "BoltzTraP2, band interpolation and Boltzmann transport (11 atoms, 3 bands, 709 irreducible k-points): 26 s on 4 vCPUs (Intel Xeon).", "Together these used 15 vCPU-minutes."]}}